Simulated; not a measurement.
{"formula": "RbZnScF6", "space_group": "Imma", "property": "relaxed structure and formation energy", "method": {"name": "r²SCAN", "program": "dft", "known_error": "On oxides and halides in our tests, it missed measured formation enthalpies by 0.07 eV per atom and volumes by 1% on average. Its competing phases and elements may have used any of our builds. Put on one zero, their energies agreed within 0.13 meV per atom in nine of ten, but about one magnetic run in fifty ended in another state."}, "notes": ["The hull is built from a list of measured and predicted phases of these elements, in the same method. Most of those were relaxed by a learned potential and then loosely by DFT, which in a few left the potential's cell as it was.", "In our tests the cohesive energies of 22 transition metals missed by 0.4 eV per atom on average, and a compound carries its elements' errors in proportion.", "A label such as F1 counts that element's sites, in the structure's order.", "The formation energy is relative to bcc Rb, hcp Zn, hcp Sc (ferromagnetic in r²SCAN, unlike the real metal; the moments lower that metal by about 40 meV per Sc atom) and F₂ molecules.", "Our list of phases has no other structure of this formula, so none was compared.", "The gap of a halide in r²SCAN is typically 25 to 35% too narrow, by our tests."], "values": {"formation_energy_eV_per_atom": -3.441, "energy_above_hull_meV_per_atom": 31, "cohesive_energy_eV_per_atom": 4.72, "band_gap_eV": 5.36, "gap_is_direct": false, "least_direct_gap_eV": 5.4, "density_g_per_cm3": 3.45, "volume_Å3_per_atom": 16.56, "magnetic_order": "none", "dimensions_of_bonding": 3, "is_polar": false, "nearest_neighbours_Å": {"Zn–F": 1.95, "Sc–F": 2.0, "Rb–F": 2.83}, "neighbours": {"Rb": "11 F (1 at 2.83 and 10 at 3.24 to 3.65 Å) [1 more F at 3.79 Å]", "Zn": "6 F (2 at 1.95 and 4 at 2.05 Å) [ZnF₆ octahedron, angles 86 to 94°]", "Sc": "6 F (4 at 2.00 and 2 at 2.04 Å) [ScF₆ octahedron, angles 86 to 94°]", "F1": "2 Zn at 1.95 Å (139° apart) and 1 Rb at 2.83 Å", "F2": "2 Sc at 2.04 Å (139° apart) and 2 Rb at 3.65 Å", "F3": "1 Sc at 2.00 Å, 1 Zn at 2.05 Å (Sc–F–Zn 136°) and 2 Rb at 3.24 and 3.38 Å"}, "shortest_distances_of_other_pairs_Å": {"Zn–Zn": 3.65, "Zn–Sc": 3.76, "Sc–Sc": 3.81, "Rb–Zn": 3.96}, "lowest_mixture_of_other_formulas": [{"formula": "RbSc2F7", "space_group": "Cmmm", "share_of_atoms": 0.556, "formation_energy_eV_per_atom": -4.064, "structure_is_by_analogy": true}, {"formula": "RbZnF3", "space_group": "Pm-3m", "share_of_atoms": 0.278, "formation_energy_eV_per_atom": -2.817, "structure_is_by_analogy": true}, {"formula": "ZnF2", "space_group": "P4_2/mnm", "share_of_atoms": 0.167, "formation_energy_eV_per_atom": -2.591, "structure_is_from": "the Materials Project"}], "energy_above_that_mixture_meV_per_atom": 31}, "structure": {"cell": {"a": 7.302, "b": 7.626, "c": 10.705}, "sites": [["Rb", "4e", 0, 0.25, 0.5787], ["Zn", "4c", 0.25, 0.25, 0.25], ["Sc", "4a", 0, 0, 0], ["F", "4e", 0, 0.25, 0.3146], ["F", "4e", 0, 0.25, 0.9329], ["F", "16j", 0.2009, 0.0576, 0.12]], "relaxed_in": "r²SCAN", "before_relaxation": {"source": "a calculated one from the Alexandria database", "space_group": "Imma", "cell": {"a": 7.423, "b": 7.728, "c": 10.833}, "sites": [["Rb", "4e", 0, 0.25, 0.5877], ["Zn", "4c", 0.25, 0.25, 0.25], ["Sc", "4a", 0, 0, 0], ["F", "4e", 0, 0.25, 0.3185], ["F", "4e", 0, 0.25, 0.9343], ["F", "16j", 0.1985, 0.0549, 0.121]]}}, "notes_on_the_results": {"notes": ["DFT reaches this structure both by itself and after a learned potential has taken the relaxation's first steps. No distortion of lower symmetry was looked for, except any that an order of spins or orbitals brings, so the crystal may be unstable against one.", "Through its 6 F, Zn shares corners with 2 Zn (Zn–F–Zn 139°) and 4 Sc. Through its 6 F, Sc shares corners with 4 Zn and 2 Sc (Sc–F–Sc 139°). That count leaves out Rb.", "No moments survive from a start with parallel spins.", "The band gap is indirect, from the zone-boundary point k = (0, 0, 1) to Γ. The least direct gap lies at Γ. Here k is in the reciprocal axes of the conventional cell."]}, "run_times": {"relaxation_and_ground_state": ["The learned potential PET-MAD, first guess at the structure, which DFT may not use (18 atoms): 11 s on 4 vCPUs (Intel Xeon).", "r²SCAN single point, 3 runs (18 atoms): from 23 s (3×3×3 k-mesh, spin-polarised) to 42 s (5×5×5 k-mesh) on 4 vCPUs (Intel Xeon), summing to 94 s.", "r²SCAN relaxation (18 atoms, 45 k-points, 6 steps): 14 s on 16 vCPUs (Intel Xeon).", "r²SCAN relaxation (18 atoms, 3×3×3 k-mesh, 4 steps): 30 s on 4 vCPUs (Intel Xeon).", "r²SCAN single point with band energies (18 atoms, 45 k-points, bands at 55 k-points): 5 s on 16 vCPUs (AMD EPYC).", "r²SCAN single point with band energies (18 atoms, 45 k-points, bands at 8 k-points): 12 s on 4 vCPUs (Intel Xeon).", "Together these used 15 vCPU-minutes."]}}